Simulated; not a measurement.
{"reaction": "[Sn(CH₃N₅)(OH)(H₂O)₂]⁺ ⇌ [Sn(CH₂N₅)(OH)(H₂O)₂] + H⁺", "what": "Loss of a proton from Sn(II) with 1 × 5-aminotetrazolate, at a net charge of +1", "ligand": {"name": "5-aminotetrazolate", "as_a_neutral_molecule": "CH₃N₅", "SMILES_without_its_movable_protons,_and_with_its_donors_numbered": "Nc1[n-:1][n:2][n:3][n:4]1"}, "about": "An equilibrium in water at 25 °C and infinite dilution, of the sort that decides what wet etches, cleans and polishes dissolve and keep in solution. A complex here has one central atom, and is given in its lowest form found, with whatever number of bound waters that has. Ions and ligands are crossed to fill series, so many of these species would really precipitate, polymerise or react further, or form too slowly to be seen, and none of that is considered.", "series": ["Loss of a proton from M(II) with 1 × 5-aminotetrazolate, at a net charge of +1", "Loss of a proton from Sn(II) with 1 × L, at a net charge of +1", "Loss of a proton from Sn(II) with n × 5-aminotetrazolate, at a net charge of +2 − n", "Loss of a proton from Sn(II) with 1 × 5-aminotetrazolate, at a net charge of q"], "method": {"solvent": "There are two models of the water, both inside a continuum. The fuller one gives each solute 12 explicit outer waters, beyond any that are bound to its centre. The other has no outer waters. The continuum has no hydrogen bonds, and hydrates small or highly charged ions too weakly, so without outer waters a reaction that neutralises charge is often too favourable by many powers of ten.", "structures": "The learned potential OrbMol-v2, with a cheap continuum and corrections from DFT, searched the number of bound waters, the donors, the protons' places, the shape and the conformation. The lowest forms were then relaxed in B3LYP-D4 by PySCF, in C-PCM water with SMD's radii, with def2-SVP on H to F, def2-TZVP on heavier atoms (less the main groups' f functions), and diffuse functions on N, chalcogens and halogens. They were ranked by their free energy in ωB97M-V, the main method, less 8 kJ/mol for each bound water, which is our estimate of its gain from outer waters. The lowest was given outer waters, as were any close second and any likely form with one or two more bound waters, which may last only among outer ones. The lowest of those was then taken, by that method and the potential's vibrations, or by DFT's own where those were in doubt. It's used in every method. The model with no outer waters uses the form from which that cluster was begun, which needn't be its own lowest. Except under its clusters, a species is described below as it is with no outer waters.", "outer_waters": "The learned potential searched about 250 arrangements of the outer waters on that form, and B3LYP-D4 relaxed the whole of the likeliest cluster in which the solute keeps its protons and ligands. Its vibrations are from one-sided differences of DFT's forces, less the potential's estimate of their anharmonic error. A solute X has the chemical potential of X(H₂O)₁₂, less that of (H₂O)₁₂ at a twelfth of the liquid's concentration. One minimum so stands for the liquid's many arrangements. Bound waters may come off as it relaxes, which leaves more than 12 outer ones, and those further ones are subtracted at water's own chemical potential. The solute's conformation isn't searched again among the waters, so it may keep an inner hydrogen bond that they would really open. A free ligand, or an ion with only water's ligands, usually has the mean of two or three independent searches. Any CCSD(T) value with outer waters is ωB97M-V's, plus what CCSD(T) changes in the reaction without them, in which each proton is for this counted as H₃O⁺ less H₂O. There is none if a species has another form among the waters.", "free_energies": "All methods share the terms for nuclear motion: a rigid rotor with B3LYP-D4's unscaled harmonic vibrations, from differences of its forces, with Grimme's free-rotor entropy for modes under about 100 cm⁻¹. Small imaginary wavenumbers, which waters' nearly free turns often give, count as real. The terms include the spin's multiplicity and the symmetry number, which for a complex and its clusters is that of its donors on the nearest ideal polyhedron, halved if it's chiral and its ligand isn't. A linear complex has the whole molecule's, if that is larger. Other forms, conformers and orbital degeneracy aren't counted. Solutes are at 1 mol/L, and water is the pure liquid.", "energies": "Final energies are single points by PySCF, in the def2-TZVPD basis with density fitting, in SMD's continuum of water at 25 °C, with SMD18's radii for Br and I and at least 2 Å for each metal. Elements past Kr have def2's scalar-relativistic core potentials, and there is no other relativity, no spin–orbit coupling and no counterpoise correction. The second continuum is C-PCM, with 1.2 times the van der Waals radii (1.32 Å for H, and at least 2.4 Å for metals) and no surface tensions. The values in a vacuum are on the same structures. There most ions with two or more negative charges don't bind their last electrons, which only the basis holds in. CCSD(T) is a composite estimate of its basis limit in a vacuum, with ωB97M-V's solvation energy added: Hartree–Fock in quadruple zeta, MP2's correlation extrapolated from triple and quadruple zeta (both by PySCF), and Psi4's DLPNO-CCSD(T) less its local MP2 in triple zeta, with its normal cut-offs, but for a tight one on pairs and looser ones on triples. The bases are jun-cc-pV(n+d)Z for H, B to F and Al to Cl, cc-pwCVnZ for the d block, and aug-cc-pwCVnZ less its highest diffuse shell for the heavier p block, with core potentials from Cu on. The d block's outer cores and the heavier p block's d shells are correlated, and other cores are frozen. On 14 small reactions of ours, the local approximation was 0.014 eV (0.6% of their mean size) from canonical CCSD(T) on average, and at most 0.04 eV (3%), and bound every complex a little too weakly.", "water": "With outer waters, a water molecule's chemical potential is the step from (H₂O)₁₂ to (H₂O)₁₃, by the means of about 16 searches of each. Without them, it's that of one molecule in the continuum, at 55.34 mol/L.", "protons": "With outer waters, the proton's chemical potential is calculated, as the step from (H₂O)₁₂ to H⁺(H₂O)₁₂. Without them it isn't calculated: its hydration free energy is −1112.5 kJ/mol, which Tissandier and colleagues derived from measurements (as given by Kelly, Cramer and Truhlar, J. Phys. Chem. B 111, 408).", "properties": "Charges, spins and Wiberg's bond orders are of ωB97M-V's orbitals in SMD, in intrinsic atomic orbitals that are built on the free atoms' Hartree–Fock orbitals. The frontier levels are that calculation's too, where the lowest empty one is often a diffuse state, and the dipole is about the centre of mass.", "tests": "Of 464 species that were searched again with twice the starts, 13 came out over 14 kJ/mol lower with outer waters, which is 2.5 powers of ten in a constant, and 13 as much higher. The largest fall was 25 kJ/mol. Of 925 searches of outer waters on ions that had several, 1 ended over 25 kJ/mol above their middle one, or the lower of two. Such a stray is left out, but wouldn't be noticed in a complex with a ligand, which nearly always has only one. In 189 reactions with no outer waters, ωB97M-V/def2-QZVPPD was 2.9 kJ/mol from the main method on average (4.2% of their free energies' mean size). In 189 reactions with no outer waters, ωB97M-V by Psi4 was 0.9 kJ/mol from the main method on average (1.3% of their free energies' mean size).", "runs": "The runs below include those on rival forms, whose warnings needn't apply to the forms that are used."}, "results": [{"model": "with 12 outer waters", "equation": "[Sn(CH₃N₅)(OH)(H₂O)₂]⁺ ⇌ [Sn(CH₂N₅)(OH)(H₂O)₂] + H⁺", "known_error": "Against 183 pKa values of complexes and oxoacids that were measured, or follow from measured constants, ωB97M-V's values with 12 outer waters were 1.6 powers of ten off on average (26% of their mean size), with a mean error of −0.3. The other methods' average misses were: PBE0-D3(BJ) 2.2, r²SCAN-D4 2.6, CCSD(T) 2.1 (on 81). Between like-charged cases that differ only in the ion or the ligand, the 1548 changes were off by 55% of their measured mean size, and 90% of the 1221 of a power of ten or more had the right sign. Within one oxidation state, the 563 changes were off by 80% of their measured mean size, and 85% of the 362 of a power of ten or more had the right sign. The check of ωB97M-V, whose marks were 2 powers of ten, 50% and 85%, was missed. For the 50 with this case's charges, the mean error was −0.1, with a standard deviation of 2.5. For the 5 with this ion, the mean error was −0.6, with a standard deviation of 1.8. Too few have this ligand to give an error for those.", "scatter": "Independent searches of one solute's outer waters scatter by about 6 kJ/mol, which here is a standard deviation of about 1.4 in the value.", "pKa": {"ωB97M-V": 2.1, "PBE0-D3(BJ)": 0.9, "r²SCAN-D4": 0.6, "CCSD(T)": 1.1}, "agreement": "The 4 methods agree in sign, and span 1.5, or 71% of ωB97M-V's value. They share the structures and the model of the water, whose errors aren't in that spread."}, {"model": "with no outer waters", "equation": "[Sn(CH₃N₅)(OH)(H₂O)₂]⁺ ⇌ [Sn(CH₂N₅)(OH)(H₂O)₂] + H⁺", "known_error": "Against 184 pKa values of complexes and oxoacids that were measured, or follow from measured constants, ωB97M-V's values with no outer waters were 3.7 powers of ten off on average (61% of their mean size), with a mean error of −1.6. The other methods' average misses were: PBE0-D3(BJ) 3.7, r²SCAN-D4 3.6, LC-ωPBE-D3(BJ) 3.8, CCSD(T) 4.3 (on 98). Between like-charged cases that differ only in the ion or the ligand, the 1583 changes were off by 91% of their measured mean size, and 87% of the 1256 of a power of ten or more had the right sign. Within one oxidation state, the 564 changes were off by 118% of their measured mean size, and 85% of the 363 of a power of ten or more had the right sign. The check of ωB97M-V, whose marks were 2 powers of ten, 50% and 85%, was missed. For the 50 with this case's charges, the mean error was −2.6, with a standard deviation of 3.1. For the 5 with this ion, the mean error was −3.4, with a standard deviation of 1.6. Too few have this ligand to give an error for those.", "pKa": {"ωB97M-V": 3.9, "PBE0-D3(BJ)": 7.2, "r²SCAN-D4": 5.9, "LC-ωPBE-D3(BJ)": 8.0, "CCSD(T)": 4.5}, "agreement": "The 5 methods agree in sign, and span 4.1, or 105% of ωB97M-V's value. They share the structures and the model of the water, whose errors aren't in that spread.", "in_another_continuum": {"ωB97M-V in C-PCM": 2.7}}], "free_energy's_parts_kJ_per_mol": {"ωB97M-V energy in a vacuum": 992.0, "ωB97M-V SMD solvation": 182.7, "the protons' cited hydration": -1112.5, "B3LYP-D4 nuclear motion, with spin and symmetry": -40.2, "total with no outer waters": 22.0, "ωB97M-V change to the model with outer waters": -9.9, "total with 12 outer waters": 12.1}, "species": [{"species": "[Sn(CH₃N₅)(OH)(H₂O)₂]⁺", "spin": "singlet", "coordination_number": 4, "shape": "distorted seesaw", "opposite_each_other": ["H₂O and H₂O"], "bonds_to_the_centre": [{"donor": "ring N (like atom 1) of CH₃N₅", "B3LYP-D4_lengths_Å": [2.315], "ωB97M-V_bond_orders": [0.43]}, {"donor": "OH", "B3LYP-D4_lengths_Å": [2.094], "ωB97M-V_bond_orders": [0.62]}, {"donor": "H₂O", "B3LYP-D4_lengths_Å": [2.521, 2.563], "ωB97M-V_bond_orders": [0.23, 0.21]}], "ωB97M-V_charges_e": {"Sn": 1.11, "CH₃N₅": 0.21, "OH": -0.56, "H₂O, on average": 0.12}, "the_ligands'_movable_protons_are_on": {"ring N (like atom 1)": 1}, "most_positive_proton": {"on": "O", "ωB97M-V_charge_e": 0.429, "B3LYP-D4_bond_length_Å": 0.972}, "ωB97M-V_levels_eV": {"highest filled": -9.573, "lowest empty": 0.623}, "ωB97M-V_dipole_D": 8.88, "ωB97M-V_SMD_solvation_energy_kJ_per_mol": -305.2, "CCSD_T1_diagnostic": 0.0144, "B3LYP-D4_zero_point_energy_kJ_per_mol": 328.2, "symmetry_number": 1, "searched": {"relaxations by the learned potential": 220, "constitutions ranked by DFT": 32, "forms that DFT began to relax": 9}, "other_forms": [{"form": "[Sn(CH₃N₅)(OH)(H₂O)]⁺", "spin": "singlet", "shape": "trigonal pyramidal", "donors": {"ring N (like atom 1) of CH₃N₅": 1, "OH": 1, "H₂O": 1}, "the_ligands'_movable_protons_are_on": {"ring N (like atom 1)": 1}, "free_energy_above_it_with_no_outer_waters_kJ_per_mol": {"ωB97M-V": -2.1, "PBE0-D3(BJ)": -2.9, "r²SCAN-D4": -0.4, "LC-ωPBE-D3(BJ)": -4.4}}, {"form": "[Sn(CH₂N₅)(H₂O)₄]⁺", "spin": "singlet", "shape": "square pyramidal", "donors": {"ring N (like atom 1) of CH₂N₅": 1, "H₂O": 4}, "free_energy_above_it_with_no_outer_waters_kJ_per_mol": {"ωB97M-V": 31.2, "PBE0-D3(BJ)": 32.5, "r²SCAN-D4": 33.2, "LC-ωPBE-D3(BJ)": 43.4}}], "B3LYP-D4_harmonic_wavenumbers_cm⁻¹": "12i 41 57 70 91 113 132 138 145 166 175 191 218 240 283 318 370 415 442 452 466 523 564 677 692 756 767 789 1041 1062 1089 1124 1189 1342 1461 1480 1544 1578 1588 1702 3242 3578 3639 3740 3742 3788 3818 3822", "B3LYP-D4_atoms_Å": "Sn 0.000 0.000 0.000; N -0.704 1.096 3.481; C 0.280 0.219 3.338; N 0.720 -0.307 2.178; N 1.735 -1.153 2.470; N 1.946 -1.179 3.725; N 1.055 -0.333 4.297; H -0.970 1.436 4.399; H -1.186 1.393 2.616; O -1.368 1.364 0.807; O -1.598 -1.791 0.900; O 1.579 1.924 0.401; H 1.032 -0.189 5.307; H -2.269 1.196 0.487; H -2.264 -2.053 0.243; H -2.110 -1.473 1.662; H 1.631 2.522 -0.363; H 1.291 2.486 1.140", "forms_compared_with_outer_waters": {"about": "Each is from its own search, and as DFT left it. Their free energies are by ωB97M-V and the learned potential's vibrations, and are unsure by about 10 kJ/mol. ", "forms": [{"form": "[Sn(CH₃N₅)(OH)(H₂O)₂]⁺", "spin": "singlet", "shape": "seesaw", "donors": {"ring N (like atom 1) of CH₃N₅": 1, "OH": 1, "H₂O": 2}, "the_ligands'_movable_protons_are_on": {"ring N (like atom 1)": 1}, "free_energy_kJ_per_mol": 0}, {"form": "[Sn(CH₃N₅)(OH)(H₂O)]⁺", "spin": "singlet", "shape": "trigonal pyramidal", "donors": {"ring N (like atom 1) of CH₃N₅": 1, "OH": 1, "H₂O": 1}, "the_ligands'_movable_protons_are_on": {"ring N (like atom 1)": 1}, "free_energy_kJ_per_mol": 4}, {"form": "[Sn(CH₃N₅)(OH)(H₂O)₃]⁺", "spin": "singlet", "shape": "square pyramidal", "donors": {"ring N (like atom 1) of CH₃N₅": 1, "OH": 1, "H₂O": 3}, "the_ligands'_movable_protons_are_on": {"ring N (like atom 1)": 1}, "free_energy_kJ_per_mol": 19}]}, "its_clusters_with_outer_waters": [{"hydrogen_bonds_given_to_the_outer_waters": 7, "hydrogen_bonds_taken_from_them": 3, "ωB97M-V_charge_on_them_e": 0.27, "B3LYP-D4_bonds_to_the_centre_Å": {"ring N (like atom 1) of CH₃N₅": [2.336], "OH": [2.09], "H₂O": [2.523, 2.555]}, "ωB97M-V_chemical_potential_less_that_with_no_outer_waters_kJ_per_mol": 8.1}], "the_first_cluster's_B3LYP-D4_atoms_Å": "Sn 0.000 0.000 0.000; N -1.414 1.947 2.825; C -0.237 1.336 3.053; N 0.330 0.397 2.278; N 1.473 0.008 2.889; N 1.624 0.647 3.985; N 0.571 1.481 4.118; H -1.559 2.835 3.312; H -1.671 1.932 1.819; O -1.519 1.431 0.109; O -1.797 -1.539 0.964; O 1.427 2.079 0.061; H 0.489 2.188 4.895; H -2.401 1.118 -0.197; H -2.455 -1.674 0.240; H -2.302 -1.143 1.725; H 1.369 2.462 -0.851; H 1.066 2.796 0.630; O -0.317 -3.788 0.304; H -0.800 -3.047 0.735; H 0.610 -3.664 0.559; O -5.499 0.380 1.541; H -6.209 -0.280 1.481; H -5.929 1.177 1.889; O -3.223 -0.408 2.977; H -4.055 -0.138 2.529; H -2.741 0.430 3.121; O 0.857 3.203 -2.375; H 0.018 3.545 -1.975; H 1.367 3.992 -2.615; O -0.964 -2.941 -2.255; H -0.634 -3.271 -1.383; H -0.358 -2.223 -2.493; O -0.977 4.807 3.688; H -0.515 4.763 2.815; H -1.373 5.689 3.736; O 0.236 3.583 5.816; H -0.422 3.466 6.519; H -0.216 4.123 5.120; O 0.266 4.411 1.259; H 0.889 5.120 1.037; H -0.388 4.405 0.521; O -1.354 3.835 -0.906; H -1.382 2.906 -0.519; H -2.254 3.928 -1.285; O -4.053 0.739 -0.833; H -4.605 0.626 -0.028; H -3.837 -0.173 -1.129; O -3.941 3.326 -1.922; H -4.018 2.411 -1.570; H -4.735 3.783 -1.606; O -3.295 -1.884 -1.327; H -3.977 -2.570 -1.381; H -2.492 -2.264 -1.772"}, {"species": "[Sn(CH₂N₅)(OH)(H₂O)₂]", "spin": "singlet", "coordination_number": 4, "shape": "distorted seesaw", "bonds_to_the_centre": [{"donor": "ring N (like atom 1) of CH₂N₅", "B3LYP-D4_lengths_Å": [2.269], "ωB97M-V_bond_orders": [0.47]}, {"donor": "OH", "B3LYP-D4_lengths_Å": [2.086], "ωB97M-V_bond_orders": [0.64]}, {"donor": "H₂O", "B3LYP-D4_lengths_Å": [2.578, 2.584], "ωB97M-V_bond_orders": [0.2, 0.21]}], "ωB97M-V_charges_e": {"Sn": 1.08, "CH₂N₅": -0.66, "OH": -0.59, "H₂O, on average": 0.08}, "most_positive_proton": {"on": "O", "ωB97M-V_charge_e": 0.424, "B3LYP-D4_bond_length_Å": 0.971}, "ωB97M-V_levels_eV": {"highest filled": -9.092, "lowest empty": 0.729}, "ωB97M-V_dipole_D": 12.06, "ωB97M-V_SMD_solvation_energy_kJ_per_mol": -122.4, "CCSD_T1_diagnostic": 0.0147, "B3LYP-D4_zero_point_energy_kJ_per_mol": 300.5, "symmetry_number": 1, "searched": {"relaxations by the learned potential": 220, "constitutions ranked by DFT": 32, "forms that DFT began to relax": 9}, "other_forms": [{"form": "[Sn(CH₃N₅)(OH)₂]", "spin": "singlet", "shape": "trigonal pyramidal", "donors": {"ring N (like atom 1) of CH₃N₅": 1, "OH": 2}, "the_ligands'_movable_protons_are_on": {"ring N (like atom 1)": 1}, "free_energy_above_it_with_no_outer_waters_kJ_per_mol": {"ωB97M-V": -7.9, "PBE0-D3(BJ)": -13.5, "r²SCAN-D4": -13.5, "LC-ωPBE-D3(BJ)": -19.3}}, {"form": "[Sn(CH₂N₅)(OH)(H₂O)]", "spin": "singlet", "shape": "trigonal pyramidal", "donors": {"ring N (like atom 2) of CH₂N₅": 1, "OH": 1, "H₂O": 1}, "free_energy_above_it_with_no_outer_waters_kJ_per_mol": {"ωB97M-V": -0.7, "PBE0-D3(BJ)": -5.6, "r²SCAN-D4": -3.9, "LC-ωPBE-D3(BJ)": -6.3}}], "B3LYP-D4_harmonic_wavenumbers_cm⁻¹": "44 70 86 101 124 129 152 165 184 198 224 233 253 308 341 414 431 442 463 479 563 678 708 740 750 770 800 1046 1126 1131 1157 1190 1326 1486 1541 1571 1585 1612 3437 3524 3604 3665 3794 3799 3803", "B3LYP-D4_atoms_Å": "Sn 0.000 0.000 0.000; N 2.547 -1.021 -2.385; C 2.192 -1.994 -1.477; N 1.276 -1.805 -0.510; N 1.171 -2.983 0.142; N 1.970 -3.832 -0.420; N 2.632 -3.254 -1.444; H 3.347 -1.271 -2.963; H 2.641 -0.096 -1.952; O 1.792 1.015 -0.333; O -0.201 -0.194 -2.568; O 0.945 -0.911 2.219; H -0.421 0.663 -2.967; H 1.665 1.976 -0.316; H 1.022 -1.870 2.052; H 0.310 -0.828 2.949; H 0.691 -0.420 -2.912", "forms_compared_with_outer_waters": {"about": "Each is from its own search, and as DFT left it. Their free energies are by ωB97M-V and the learned potential's vibrations, and are unsure by about 10 kJ/mol. ", "forms": [{"form": "[Sn(CH₂N₅)(OH)(H₂O)₂]", "spin": "singlet", "shape": "seesaw", "donors": {"ring N (like atom 1) of CH₂N₅": 1, "OH": 1, "H₂O": 2}, "free_energy_kJ_per_mol": 0}, {"form": "[Sn(CH₃N₅)(OH)₂]", "spin": "singlet", "shape": "trigonal pyramidal", "donors": {"ring N (like atom 1) of CH₃N₅": 1, "OH": 2}, "the_ligands'_movable_protons_are_on": {"ring N (like atom 1)": 1}, "free_energy_kJ_per_mol": 10}]}, "its_clusters_with_outer_waters": [{"hydrogen_bonds_given_to_the_outer_waters": 5, "hydrogen_bonds_taken_from_them": 4, "ωB97M-V_charge_on_them_e": -0.02, "B3LYP-D4_bonds_to_the_centre_Å": {"ring N (like atom 1) of CH₂N₅": [2.305], "OH": [2.111], "H₂O": [2.437, 2.622]}, "ωB97M-V_chemical_potential_less_that_with_no_outer_waters_kJ_per_mol": -8.8}], "the_first_cluster's_B3LYP-D4_atoms_Å": "Sn 0.000 0.000 0.000; N 3.246 -0.379 -1.763; C 2.725 -1.519 -1.240; N 1.565 -1.599 -0.552; N 1.386 -2.902 -0.270; N 2.380 -3.571 -0.752; N 3.241 -2.750 -1.372; H 4.246 -0.409 -1.983; H 2.911 0.479 -1.318; O 1.591 1.387 -0.050; O 0.231 0.212 -2.603; O 0.766 -0.292 2.295; H -0.200 1.066 -2.873; H 2.270 1.174 0.619; H 0.635 -1.160 2.772; H 1.734 -0.099 2.328; H 1.162 0.289 -2.871; O 5.897 -3.323 -1.387; H 4.910 -3.184 -1.493; H 6.144 -3.981 -2.055; O 5.458 -4.318 1.208; H 4.724 -4.960 1.081; H 5.698 -4.029 0.298; O 3.054 -2.594 4.841; H 3.271 -1.759 5.283; H 3.449 -2.517 3.940; O 0.655 3.837 0.292; H 1.055 2.919 0.204; H 0.670 4.032 1.241; O -1.815 3.323 -0.707; H -2.159 2.560 -0.218; H -0.942 3.529 -0.279; O 6.214 -0.681 -2.242; H 6.719 -0.187 -1.578; H 6.230 -1.614 -1.927; O 3.436 0.269 1.946; H 3.718 -0.678 1.986; H 3.927 0.719 2.649; O -1.011 2.537 -3.191; H -1.791 2.421 -3.754; H -1.364 2.828 -2.310; O 3.057 -5.748 0.856; H 2.804 -5.105 0.146; H 3.033 -6.621 0.436; O 3.787 -2.423 2.193; H 4.456 -3.065 1.832; H 2.933 -2.746 1.866; O 0.475 -4.579 1.816; H 0.602 -3.947 1.070; H 1.272 -5.140 1.760; O 0.486 -2.565 3.712; H 1.346 -2.595 4.190; H 0.507 -3.338 3.099"}], "run_times": ["a search by a learned potential (OrbMol-v2, with a cheap continuum), with single points and forces by B3LYP-D4 in C-PCM water in PySCF, 2 runs (20 to 21 atoms): 419 to 489 s each on 16 vCPUs (AMD EPYC, Intel Xeon).", "relaxation of the likeliest forms by B3LYP-D4 in C-PCM water, in PySCF, 2 runs (20 to 21 atoms): 591 to 1,187 s each on 8 vCPUs (AMD EPYC).", "a search by a learned potential (OrbMol-v2, with a cheap continuum), with single points by B3LYP-D4 in C-PCM water in PySCF (3 atoms): 18 s on 8 vCPUs (AMD EPYC).", "relaxation of the likeliest forms by B3LYP-D4 in C-PCM water, in PySCF (3 atoms): 17 s on 4 vCPUs (AMD EPYC).", "vibrations by B3LYP-D4 in C-PCM water, in PySCF (3 atoms): 5 s on 4 vCPUs (AMD EPYC).", "def2-TZVPD single points in PySCF, in four functionals in SMD water, and in ωB97M-V also in C-PCM and a vacuum, 9 runs (3 to 21 atoms): 11 to 573 s each on 4 vCPUs (AMD EPYC, Intel Xeon).", "vibrations by B3LYP-D4 in C-PCM water, in PySCF, 6 runs (14 to 21 atoms): 125 to 691 s each on 16 vCPUs (AMD EPYC, Intel Xeon).", "a search for forms with more bound waters by a learned potential (OrbMol-v2, with a cheap continuum), with single points by B3LYP-D4 in C-PCM water in PySCF, 2 runs (20 to 21 atoms): 72 to 74 s each on 8 vCPUs (AMD EPYC, Intel Xeon).", "a search of outer waters by a learned potential (OrbMol-v2, with a cheap continuum), 6 runs (50 to 57 atoms): 627 to 1,312 s each on 32 vCPUs (AMD EPYC, Intel Xeon).", "relaxation with outer waters by B3LYP-D4 in C-PCM water, in PySCF, 6 runs (50 to 57 atoms): 459 to 1,527 s each on 16 vCPUs (AMD EPYC, Intel Xeon).", "def2-TZVPD single points in PySCF, in three functionals in SMD water, 4 runs (53 to 57 atoms): 687 to 1,224 s each on 32 vCPUs (AMD EPYC, Intel Xeon).", "def2-TZVPD single points in PySCF, in three functionals in SMD water, 2 runs (50 to 51 atoms): 941 to 1,028 s each on 16 vCPUs (AMD EPYC).", "vibrations with outer waters by B3LYP-D4 in C-PCM water, in PySCF, 4 runs (53 to 54 atoms): 2,365 to 2,866 s each on 32 vCPUs (AMD EPYC, Intel Xeon)."]}